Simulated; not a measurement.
{"formula": "Y3Fe7B2", "space_group": "R-3m", "property": "relaxed structure and formation energy", "method": {"name": "r²SCAN", "program": "dft", "known_error": "On magnetic metals in our tests, it missed measured formation enthalpies by 0.08 eV per atom and volumes by 2% on average. Its competing phases and elements may have used any of our builds. Put on one zero, their energies agreed within 0.13 meV per atom in nine of ten, but about one magnetic run in fifty ended in another state."}, "notes": ["A learned potential took the relaxation's first steps, and DFT finished it. No distortion of lower symmetry was looked for, except any that an order of spins or orbitals brings, so the crystal may be unstable against one.", "The hull is built from a list of measured and predicted phases of these elements, in the same method. Most of those were relaxed by a learned potential and then loosely by DFT, which in a few left the potential's cell as it was.", "In our tests the cohesive energies of 22 transition metals missed by 0.4 eV per atom on average, and a compound carries its elements' errors in proportion.", "The states at the Fermi level are averaged over about 0.1 eV.", "A label such as Y1 counts that element's sites, in the structure's order.", "The formation energy is relative to hcp Y (ferromagnetic in r²SCAN, unlike the real metal; the moments lower that metal by about 40 meV per Y atom), ferromagnetic bcc Fe and α-rhombohedral B.", "r²SCAN puts the magnetic metals Cr, Fe and Co too low in energy beside many of their compounds, so one that has been made can seem unstable, most of all where that element is among its competing phases. In our tests, the formation energies of CoSb, Co₂P, Zr₂Co, HfCo₂, FeGe, FeSi and Cr₃Si lay about 0.1 to 0.2 eV per atom above measured ones, but those of Pt's alloys with Cr or Fe (CrPt₃, FePt, FePt₃ and Fe₃Pt) lay about as far below.", "r²SCAN can give a metal moments that are too large, or that the real one lacks, and can choose the wrong order."], "caution": "Some of these results are doubtful; see the notes after them.", "values": {"formation_energy_eV_per_atom": -0.129, "energy_above_hull_meV_per_atom": 52, "cohesive_energy_eV_per_atom": 4.91, "band_gap_eV": 0.0, "states_at_fermi_level_per_eV_per_atom": 0.32, "unenhanced_sommerfeld_coefficient_mJ_per_K2_per_mol_of_atoms": 0.75, "density_g_per_cm3": 6.62, "volume_Å3_per_atom": 14.21, "magnetic_order": "antiferromagnetic", "kind_of_order_is_decided_in_this_method": false, "net_moment_μB_per_formula_unit": 0.0, "dimensions_of_bonding": 3, "is_polar": false, "nearest_neighbours_Å": {"Fe–B": 2.11, "Fe–Fe": 2.56, "Y–Fe": 3.0}, "neighbours": {"Y1": "12 Fe at 3.00 Å, 6 B at 3.00 Å and 2 Y at 3.12 Å", "Y2": "12 Fe (3 at 3.05, 6 at 3.06 and 3 at 3.07 Å) and 4 Y (1 at 3.12 and 3 at 3.18 Å)", "Fe1": "6 Fe at 2.60 Å and 6 Y at 3.05 Å [icosahedron]", "Fe2": "2 B at 2.11 and 2.13 Å (90° apart), 5 Fe (2 at 2.56, 1 at 2.60 and 2 at 2.64 Å) and 5 Y (2 at 3.00, 2 at 3.06 and 1 at 3.07 Å) [1 more Fe at 3.00 Å]", "B": "6 Fe (3 at 2.11 and 3 at 2.13 Å) and 3 Y at 3.00 Å [BFe₆Y₃ tricapped trigonal prism]"}, "lowest_mixture_of_other_formulas": [{"formula": "Y2Fe14B", "space_group": "P4_2/mnm", "share_of_atoms": 0.708, "formation_energy_eV_per_atom": -0.089, "structure_is_from": "the Materials Project"}, {"formula": "YB2", "space_group": "P6/mmm", "share_of_atoms": 0.188, "formation_energy_eV_per_atom": -0.629, "structure_is_from": "the Materials Project"}, {"formula": "Y", "share_of_atoms": 0.104}], "energy_above_that_mixture_meV_per_atom": 52}, "structure": {"cell": {"a": 5.199, "c": 21.851}, "sites": [["Y", "3a", 0, 0, 0], ["Y", "6c", 0, 0, 0.1429], ["Fe", "3b", 0, 0, 0.5], ["Fe", "18h", 0.1643, 0.8357, 0.4019], ["B", "6c", 0, 0, 0.3317]], "relaxed_in": "r²SCAN", "before_relaxation": {"source": "a calculated one from the Alexandria database", "space_group": "R-3m", "cell": {"a": 5.136, "c": 21.692}, "sites": [["Y", "3a", 0, 0, 0], ["Y", "6c", 0, 0, 0.1437], ["Fe", "3b", 0, 0, 0.5], ["Fe", "18h", 0.1642, 0.8358, 0.4021], ["B", "6c", 0, 0, 0.3318]]}}, "notes_on_the_results": {"notes": ["Another structure of this formula, one built by analogy with a form of Y₃Ni₇B₂, in space group P6_3/mmc, lies 1 meV per atom below the crystal, which counts as a tie, and has nearly the same volume.", "The magnetic order is undecided, since the lowest states are too close to rank with confidence."]}, "run_times": {"relaxation_and_ground_state": ["The learned potential PET-OMat, first guess at the structure, which DFT may not use (12 atoms): 9 s on 4 vCPUs (AMD EPYC).", "r²SCAN single point, 3 runs (12 atoms, spin-polarised): from 33 s (108 k-points) to 57 s (320 k-points, light settings) on 4 vCPUs (AMD EPYC), summing to 2.3 min.", "r²SCAN relaxation, 3 runs (spin-polarised): from 14 s (12 atoms, 256 k-points, 6 steps) to 55 s (12 atoms, 245 k-points, 6 steps) on 16 vCPUs (AMD EPYC), summing to 99 s.", "r²SCAN single point, 7 runs (12 atoms, light settings): from 14 s (320 k-points) to 39 s (256 k-points, spin-polarised) on 4 vCPUs (AMD EPYC), summing to 3.2 min.", "r²SCAN single point, 21 runs (spin-polarised): from 9 s (12 atoms, 392 k-points, light settings) to 73 s (12 atoms, 320 k-points, light settings) on 16 vCPUs (AMD EPYC), summing to 10 min.", "r²SCAN single point with band energies (24 atoms, 392 k-points, bands at 94 k-points, spin-polarised): 65 s on 16 vCPUs (AMD EPYC).", "Together these used 3.8 vCPU-hours."]}}